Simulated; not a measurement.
{"formula": "YbS", "space_group": "Fm-3m", "property": "the optical frequencies, with the atoms that move in each", "method": {"name": "lattice dynamics at Γ, starting from the crystal as relaxed in SCAN", "program": "VASP 6.6.1", "run_in": "SCAN", "as_run": ["VASP calculated the vibrations at Γ from displacements in SCAN, for the relaxed crystal."], "in_general": "The harmonic frequencies at the zone centre of the primitive cell are calculated in the ground state's own method and magnetic order, for a metal or an insulator. They leave out the longitudinal shift, anharmonicity and the rest of the zone, so they can't show that a crystal is stable. Against 15 or more crystals' measurements, r²SCAN's and HSE06's highest frequency was typically 2 or 3% off, more if soft. Our DFT code gives the force constants, or VASP the forces on displaced atoms, from which our own scripts take them. The scripts impose the crystal's symmetry and the acoustic sum rule, and find the modes."}, "notes": ["VASP calculated the vibrations at Γ from displacements in SCAN, for the relaxed crystal."], "structure": {"cell": {"a": 5.522}, "sites": [["Yb", "4a", 0, 0, 0], ["S", "4b", 0.5, 0.5, 0.5]], "relaxed_in": "SCAN", "starting_structure": "a measured one from the Crystallography Open Database"}, "values": {"lowest_optical_vibration_at_Γ_in_cm⁻¹": 232, "highest_vibration_at_Γ_without_the_longitudinal_shift_in_cm⁻¹": 232}, "notes_on_the_results": {"notes": ["Optical vibrations at Γ in cm⁻¹: 232 (×3). Its kinetic energy is 84% S and 16% Yb.", "Each element's frequency in cm⁻¹, if one of its atoms moved in every primitive cell, all in step, with the other atoms held, as a root mean square over sites and directions: Yb 92 and S 213. That leaves out the forces between an atom and its own copies, the nearest 3.9 Å away, so an atom that moved alone could be far faster. The root mean square of all the frequencies at Γ, with the three acoustic ones as zero, is 164 cm⁻¹."]}, "run_times": {"this_calculation": ["VASP, SCAN forces in one displaced cell for Γ phonons, 4 runs (2 atoms, 17×17×17 k-mesh): 2.4 to 3.0 min each on 16 vCPUs, summing to 11 min."]}}